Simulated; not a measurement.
{"material": "amorphous SiO₂/largely crystalline HfO₂ with an oxide layer of 75% Tm and 25% Po", "family": "dipole layers between amorphous silica and largely crystalline hafnia", "design": {"dopant": "Po", "codopant": "Tm", "share": 75}, "added_cations_1e14_per_cm2": {"Po": 1.81, "Tm": 5.44}, "method": "Learned potentials made this structure. NEP89 quenched the two films, and PET-MAD relaxed them, and then, with every mass set to 25 u, melted the middle of the stack at 5000 K, held it at 3200 K for 4.5 ps, cooled it to 1400 K in 9 ps and then to 100 K, and relaxed it. r²SCAN in our DFT code at 500 eV (PAW, Γ point, dipole correction) then relaxed it for up to 12 steps, towards 0.12 eV/Å. Atoms tagged 0 stayed where the potentials put them, and those tagged 2 moved as one body. The undoped stacks' and crystalline oxides' values were calculated beforehand in our DFT code, with the same PAW files. A threshold shift is the vacuum step of a blank, which is the same stack with a layer of HfO₂, less this stack's. The learned potential is poor for open 4f shells, so it melted Lu in place of Tm, and only the DFT relaxation tells the two apart. There Tm is trivalent, with its 4f electrons held in the core, so their levels are left out of the gap.", "check_against_measurements": "This method missed its check: for six elements, differences between mean shifts were 0.32 V off, where 0.25 was allowed and predicting no change gives 0.44. That supports a large change's direction, and not its size. The other quantities are unchecked. No measured shift was compared for Po. No measured shift was compared for Tm.", "limits": "There is no silicon channel, gate metal or fixed charge, and the layer was put at the interface by hand. The potentials have no explicit long-range electrostatics. PET-MAD's energies favour large dipoles more than r²SCAN's do, so it probably exaggerates differences between layers. The slab's free faces can set its gap. The melt's height is fixed by an assumed volume for each oxide, which the added thickness mostly repeats.", "note": "This is one small glass. Its step scatters from glass to glass by 0.6 to 1.2 V, depending on the layer, so only the mean of many is a prediction. A state's shares are as our DFT code divides it among the atoms, and another division would give other shares.", "caution": "Some of these results are doubtful; see the notes after them.", "zero_of_the_shifts": "The blank only adds HfO₂ to HfO₂, which should shift nothing, yet its vacuum step lies 0.26 ± 0.05 V from that of the stack with no layer, for an unknown cause. So the zero of these shifts is unsure by about that much, and those from the blank were mostly more negative than the measured ones.", "threshold_shift_of_all_cells_V": {"mean": -0.529, "standard_error": 0.073, "cells": 125, "mean_from_the_stack_with_no_layer": -0.262}, "r2SCAN": {"vacuum_step_hafnia_less_silica_eV": -0.626, "slab_gap_eV": 3.36, "highest_filled_state_shares": {"Si": 0.0, "O": 0.95, "Hf": 0.05, "Tm": 0.0, "Po": 0.0}, "lowest_empty_state_shares": {"Si": 0.04, "O": 0.47, "Hf": 0.01, "Tm": 0.01, "Po": 0.47}, "threshold_shift_V": -0.793, "largest_force_left_eV_per_angstrom": 0.797, "dopants": {"Po": {"effective_coordination_number": 3.72, "oxygen_bond_angstrom": 2.087, "share_of_its_oxygens_on_Si": 0.57, "share_of_its_oxygens_on_Hf": 0.0}, "Tm": {"effective_coordination_number": 5.13, "oxygen_bond_angstrom": 2.211, "share_of_its_oxygens_on_Si": 0.63, "share_of_its_oxygens_on_Hf": 0.37}}, "Si_O_Si_bridges": 38, "oxygens_on_one_Si": 20, "O_O_bonds": 0}, "structure_from_the_learned_potentials": {"cell_angstrom": [10.5, 10.5, 29.0], "elements": "Si O O Si Si Si Si O O Si Si O Si O O O O O O Si O O Si O O O O Si O Si O Si O O O O O O Si O O O Si O Si O Si Si O Si O Si Si O O Si O O O O O O O Si O Si O O O O O O O O O Hf Hf Hf O O O Hf O Hf O Hf O Hf Hf Hf O O O Hf O O Hf Hf O O Hf Hf O O O Hf O O Hf O O Hf O O O O O Hf Hf O O Hf O O Hf O O Hf Hf O O O O O O O O O O O Hf O O O O O O O O Tm Tm Tm Tm O O O Po O Po Tm O O O Tm O", "tags": "000110000011010101110110011001011111011101001111100011011110010010101010121212222212222122112112112121211122111211212122112212222111211211211122111111111111111111111", "positions_angstrom": [[0.76, 0.581, 5.874], [4.452, 4.374, 8.04], [8.65, 3.185, 6.763], [6.335, 4.57, 15.206], [9.778, 5.336, 10.208], [4.683, 7.5, 6.574], [5.706, 1.906, 5.967], [0.191, 9.733, 6.581], [2.17, 0.05, 5.222], [8.631, 1.666, 6.174], [7.479, 7.06, 10.793], [5.884, 0.286, 9.686], [9.533, 9.768, 7.724], [0.887, 3.813, 13.855], [4.379, 6.017, 5.961], [0.2, 4.63, 11.333], [1.183, 1.844, 6.8], [1.525, 1.815, 10.794], [8.297, 5.568, 10.988], [8.777, 0.914, 13.023], [5.341, 3.475, 5.702], [6.532, 2.714, 11.21], [1.781, 6.4, 16.105], [3.704, 10.429, 7.477], [3.813, 7.754, 7.93], [4.935, 0.756, 12.016], [10.231, 6.788, 9.639], [9.352, 4.511, 7.367], [2.787, 3.875, 6.063], [4.067, 2.683, 16.248], [4.206, 8.718, 5.583], [1.092, 3.456, 15.441], [10.25, 9.569, 9.223], [0.505, 8.458, 11.524], [4.863, 10.302, 18.401], [9.655, 5.901, 13.388], [7.197, 1.58, 5.424], [8.542, 8.282, 10.86], [3.67, 4.964, 9.376], [6.507, 7.312, 12.014], [8.646, 0.603, 7.417], [3.416, 3.832, 10.525], [1.56, 3.396, 7.011], [2.054, 3.38, 8.556], [3.36, 7.317, 9.422], [5.071, 3.583, 15.358], [10.042, 8.293, 10.26], [2.584, 2.544, 9.881], [2.997, 8.576, 10.334], [7.62, 7.162, 7.722], [9.89, 1.242, 5.181], [4.726, 0.668, 8.507], [6.289, 1.126, 11.16], [7.659, 3.732, 14.826], [8.622, 8.436, 7.719], [0.423, 5.05, 12.898], [7.061, 6.932, 9.226], [3.658, 1.45, 9.419], [0.851, 4.944, 16.215], [9.582, 4.357, 8.963], [0.354, 4.46, 6.732], [8.355, 0.798, 14.64], [4.675, 0.869, 5.247], [4.265, 4.461, 6.416], [9.02, 2.476, 12.729], [3.661, 10.243, 5.852], [2.386, 5.994, 9.101], [8.454, 5.859, 7.138], [4.5, 6.242, 10.075], [5.608, 1.663, 7.584], [7.425, 0.809, 17.124], [6.298, 7.531, 6.835], [3.849, 8.521, 16.622], [6.43, 1.516, 23.817], [4.758, 4.86, 20.07], [4.992, 1.515, 22.291], [6.013, 1.544, 18.464], [10.248, 5.01, 22.287], [6.104, 10.264, 22.004], [8.875, 5.009, 23.755], [3.578, 6.77, 21.812], [10.242, 1.514, 22.288], [2.213, 1.498, 19.928], [4.99, 8.516, 22.297], [3.576, 10.268, 21.808], [7.577, 10.263, 23.389], [8.836, 3.255, 21.804], [3.307, 6.755, 19.734], [7.58, 6.763, 23.389], [7.581, 3.26, 23.387], [9.73, 9.493, 17.196], [1.048, 7.608, 15.372], [3.619, 8.52, 23.769], [0.602, 4.946, 18.485], [4.394, 3.047, 17.845], [8.83, 6.765, 21.804], [3.261, 10.205, 19.689], [8.213, 9.751, 15.992], [1.178, 8.515, 23.816], [9.986, 5.016, 20.164], [2.327, 6.765, 23.393], [8.485, 3.149, 19.752], [6.113, 3.263, 21.996], [10.062, 1.71, 20.091], [4.65, 8.426, 20.073], [3.313, 3.253, 19.707], [0.864, 3.262, 21.996], [6.436, 5.011, 23.817], [0.713, 1.604, 18.522], [9.934, 8.362, 20.029], [6.609, 8.634, 16.331], [2.329, 3.263, 23.39], [1.791, 3.258, 18.229], [9.699, 3.323, 18.101], [0.856, 6.765, 22.003], [2.14, 8.412, 19.718], [0.854, 10.266, 22.002], [8.658, 6.718, 19.727], [2.325, 10.266, 23.393], [8.871, 8.515, 23.759], [6.07, 5.332, 13.775], [5.347, 8.371, 17.874], [3.62, 1.515, 23.765], [3.586, 3.261, 21.808], [6.114, 5.235, 18.448], [6.105, 6.766, 22.005], [1.184, 5.012, 23.816], [10.241, 8.516, 22.289], [4.996, 5.012, 22.292], [1.669, 6.136, 12.933], [7.312, 1.603, 19.871], [1.835, 6.69, 17.737], [8.827, 10.266, 21.802], [7.017, 3.366, 17.911], [4.684, 1.67, 20.124], [6.431, 8.514, 23.819], [1.6, 10.298, 18.201], [4.509, 6.505, 18.164], [1.178, 1.518, 23.818], [7.504, 4.972, 19.889], [0.504, 8.455, 18.348], [10.128, 10.492, 12.906], [3.624, 5.014, 23.761], [8.87, 1.51, 23.762], [6.452, 5.662, 16.366], [2.627, 3.027, 15.614], [2.859, 9.846, 13.074], [8.495, 8.404, 14.453], [9.856, 6.61, 18.116], [10.358, 7.951, 13.614], [8.506, 2.489, 16.29], [3.839, 9.873, 15.127], [6.536, 7.528, 14.28], [6.97, 7.143, 18.716], [0.162, 2.292, 16.024], [4.202, 7.391, 13.524], [3.606, 5.527, 13.468], [3.158, 5.819, 15.449], [4.591, 9.192, 12.06], [1.336, 10.452, 11.688], [2.152, 5.078, 19.851], [7.581, 0.418, 11.946], [4.374, 1.143, 16.056], [7.641, 3.945, 12.49], [5.534, 9.396, 13.948]]}, "structure_after_r2SCAN": {"cell_angstrom": [10.5, 10.5, 29.0], "elements": "Si O O Si Si Si Si O O Si Si O Si O O O O O O Si O O Si O O O O Si O Si O Si O O O O O O Si O O O Si O Si O Si Si O Si O Si Si O O Si O O O O O O O Si O Si O O O O O O O O O Hf Hf Hf O O O Hf O Hf O Hf O Hf Hf Hf O O O Hf O O Hf Hf O O Hf Hf O O O Hf O O Hf O O Hf O O O O O Hf Hf O O Hf O O Hf O O Hf Hf O O O O O O O O O O O Hf O O O O O O O O Tm Tm Tm Tm O O O Po O Po Tm O O O Tm O", "tags": "000110000011010101110110011001011111011101001111100011011110010010101010121212222212222122112112112121211122111211212122112212222111211211211122111111111111111111111", "positions_angstrom": [[0.76, 0.581, 5.874], [4.452, 4.374, 8.04], [8.65, 3.185, 6.763], [6.124, 4.3, 14.795], [9.788, 5.382, 10.134], [4.683, 7.5, 6.574], [5.706, 1.906, 5.967], [0.191, 9.733, 6.581], [2.17, 0.05, 5.222], [8.631, 1.666, 6.174], [7.489, 7.092, 10.78], [5.854, 0.152, 9.61], [9.533, 9.768, 7.724], [1.105, 3.433, 13.395], [4.379, 6.017, 5.961], [0.235, 4.522, 11.108], [1.183, 1.844, 6.8], [1.559, 1.73, 10.786], [8.341, 5.626, 10.941], [8.844, 0.704, 12.744], [5.341, 3.475, 5.702], [6.634, 2.625, 10.932], [1.721, 5.849, 15.743], [3.704, 10.429, 7.477], [3.813, 7.754, 7.93], [5.076, 0.747, 11.993], [10.214, 6.799, 9.493], [9.352, 4.511, 7.367], [2.787, 3.875, 6.063], [4.0, 2.413, 15.834], [4.206, 8.718, 5.583], [1.078, 2.909, 14.938], [10.28, 9.572, 9.21], [0.582, 8.239, 11.439], [4.713, 9.658, 17.671], [9.623, 5.392, 13.298], [7.197, 1.58, 5.424], [8.6, 8.267, 10.842], [3.609, 4.951, 9.342], [6.521, 7.349, 11.992], [8.646, 0.603, 7.417], [3.372, 3.836, 10.524], [1.56, 3.396, 7.011], [2.054, 3.38, 8.556], [3.324, 7.332, 9.411], [4.81, 3.372, 14.84], [10.076, 8.264, 10.202], [2.57, 2.522, 9.878], [2.99, 8.624, 10.287], [7.62, 7.162, 7.722], [9.89, 1.242, 5.181], [4.726, 0.668, 8.507], [6.35, 1.049, 11.008], [7.41, 3.425, 14.426], [8.622, 8.436, 7.719], [0.456, 4.73, 12.694], [7.041, 6.961, 9.22], [3.701, 1.479, 9.433], [0.84, 4.374, 15.767], [9.582, 4.357, 8.963], [0.354, 4.46, 6.732], [8.329, 0.4, 14.293], [4.675, 0.869, 5.247], [4.265, 4.461, 6.416], [9.064, 2.297, 12.596], [3.661, 10.243, 5.852], [2.352, 6.007, 9.054], [8.454, 5.859, 7.138], [4.417, 6.223, 10.104], [5.608, 1.663, 7.584], [7.411, 0.379, 16.697], [6.298, 7.531, 6.835], [4.369, 7.685, 15.827], [6.214, 0.844, 23.281], [4.528, 4.234, 19.628], [4.776, 0.842, 21.756], [5.83, 0.962, 17.834], [10.032, 4.338, 21.751], [5.889, 9.591, 21.469], [8.659, 4.337, 23.22], [3.363, 6.098, 21.276], [10.026, 0.842, 21.753], [1.947, 0.739, 19.398], [4.774, 7.844, 21.761], [3.361, 9.596, 21.273], [7.362, 9.591, 22.854], [8.621, 2.582, 21.268], [3.09, 6.095, 19.215], [7.364, 6.09, 22.854], [7.365, 2.587, 22.852], [9.896, 9.442, 17.027], [0.886, 7.175, 15.313], [3.403, 7.848, 23.233], [0.435, 4.237, 17.966], [4.142, 2.896, 17.405], [8.614, 6.092, 21.269], [3.181, 9.604, 19.112], [8.353, 9.398, 15.716], [0.962, 7.843, 23.281], [9.816, 4.344, 19.631], [2.112, 6.092, 22.858], [8.312, 2.452, 19.231], [5.898, 2.591, 21.46], [9.857, 1.012, 19.519], [4.467, 7.848, 19.537], [3.022, 2.562, 19.194], [0.648, 2.59, 21.46], [6.22, 4.338, 23.281], [0.496, 0.752, 17.94], [9.774, 7.709, 19.476], [6.936, 8.196, 16.31], [2.114, 2.59, 22.855], [1.534, 2.492, 17.716], [9.491, 2.716, 17.555], [0.641, 6.092, 21.468], [1.945, 7.824, 19.199], [0.639, 9.593, 21.467], [8.553, 6.029, 19.205], [2.11, 9.593, 22.857], [8.655, 7.842, 23.224], [5.948, 5.168, 13.412], [5.398, 7.7, 17.533], [3.405, 0.843, 23.23], [3.37, 2.589, 21.272], [5.866, 4.555, 18.058], [5.89, 6.093, 21.47], [0.968, 4.34, 23.281], [10.026, 7.843, 21.753], [4.781, 4.34, 21.757], [1.552, 5.952, 12.786], [7.035, 1.016, 19.339], [1.799, 6.046, 17.369], [8.611, 9.593, 21.267], [6.746, 2.804, 17.31], [4.42, 0.967, 19.472], [6.215, 7.841, 23.284], [1.86, 9.652, 17.43], [4.364, 5.924, 17.749], [0.962, 0.846, 23.282], [7.345, 4.266, 19.397], [0.438, 7.827, 17.843], [10.207, 10.345, 12.591], [3.408, 4.341, 23.226], [8.655, 0.837, 23.226], [6.27, 5.33, 15.996], [2.538, 2.283, 15.201], [2.935, 9.8, 13.106], [8.463, 8.009, 14.211], [9.78, 6.0, 17.572], [10.314, 7.522, 13.418], [8.36, 2.102, 15.755], [3.732, 9.598, 15.262], [6.29, 7.297, 14.33], [6.815, 6.45, 18.386], [0.0, 1.844, 15.36], [4.104, 7.242, 13.189], [3.596, 5.388, 12.984], [3.048, 5.377, 14.967], [4.697, 9.208, 12.116], [1.514, 10.241, 11.52], [1.95, 4.379, 19.338], [7.663, 0.287, 11.649], [4.653, 0.968, 15.852], [7.738, 3.818, 12.283], [5.501, 9.283, 13.989]]}, "notes_on_the_results": {"known_limit": "Where our DFT code holds a lanthanide's 4f shell in the core, it uses pslibrary's PAW files with an added f projector. That projector was set by agreement with VASP, so a repeat in VASP isn't wholly independent. "}, "run_times": ["melt and quench of 2 cells with the learned potential PET-MAD, 64 runs (165 atoms): 2,279 to 7,648 s each on 4 vCPUs (AMD EPYC, Intel Xeon).", "r²SCAN relaxation in our DFT code, 127 runs (165 atoms): 363 to 1,879 s each on 16 vCPUs (AMD EPYC, Intel Xeon).", "HSE06 single point in our DFT code, 4 runs (165 atoms): 775 to 1,304 s each on 16 vCPUs (AMD EPYC, Intel Xeon)."]}